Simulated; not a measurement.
{"formula": "Mg3ZnO4", "space_group": "P4/mmm", "property": "point defect", "of": {"defect": "N on O's site", "site": ["O", "1d", 0.5, 0.5, 0.5]}, "method": {"name": "HSE06 supercell at one k-point, with the atoms held where r²SCAN left them after a search in PBEsol, and corrected for its size", "program": "VASP 6.6.1, with our DFT code for the band gap and the permittivities, and pydefect 0.10.1 for the correction", "known_error": "Only two deep acceptors' levels were checked, which were 0.06 and 0.13 eV deeper than measured."}, "notes": ["Each charge's spin was chosen at a k-point that splits degenerate levels, and in PBEsol unless another came close there, so a higher one may be the true one. Only the nearest neighbours are listed, so longer bonds may be left out.", "The remaining notes are on the crystal's structure and ground state.", "The gap in r²SCAN is typically 20 to 30% too narrow, by our tests."], "caution": "Some of these results are doubtful; see the notes after them.", "values": {"host_band_gap_eV": 4.52, "stable_charges": [1, 0, -1], "transition_levels": [{"charges": "+1/0", "above_valence_band_eV": 0.55, "below_conduction_band_eV": 3.97}, {"charges": "0/-1", "above_valence_band_eV": 1.24, "below_conduction_band_eV": 3.28}]}, "structure": {"cell": {"a": 2.987, "c": 8.439}, "sites": [["Mg", "1a", 0, 0, 0], ["Mg", "2h", 0.5, 0.5, 0.2505], ["Zn", "1b", 0, 0, 0.5], ["O", "1c", 0.5, 0.5, 0], ["O", "1d", 0.5, 0.5, 0.5], ["O", "2g", 0, 0, 0.2476]], "relaxed_in": "r²SCAN", "starting_structure": "a calculated one from the Alexandria database"}, "ground_state": {"method": "r²SCAN", "program": "our DFT code", "energy_above_hull_meV_per_atom": 24, "magnetic_order": "none"}, "notes_on_the_results": {"notes": ["Charges from +1 to −1 were calculated, in a supercell of 96 atoms whose images lie 10.3 Å apart. There, at one mean-value k-point, away from Γ, VASP relaxed eleven defect structures with PBEsol, and then, with r²SCAN, the best at each charge that the defect held. A relaxation stops, often at its first step in the second functional, once it is predicted to gain under 4 meV more in the first or 8 meV in the second, and that gain is counted. One that runs out of steps may have up to 50 meV left. The size correction (after Kumagai and Oba) uses a static permittivity of 11.9 to 12.4 by axis. Of three sites it is on the one that is lowest at a charge of −1, by 0.73 and 1.16 eV in PBEsol. Its other charges were started only there, and on another site its levels may differ.", "VASP then ran HSE06 on four of the defect's structures and on the perfect cell, with the atoms held. Those are the states that were stable in r²SCAN or might become so, and the hybrid hasn't tested any other charge. The valence-band top is the perfect cell's highest level, moved by r²SCAN's step from its k-point to the true top, and the gap of 4.5 eV is HSE06's by our DFT code.", "As the Fermi level rises through the gap, the defect's charge goes from +1 to 0, then −1. (+1/0) lies 0.55 eV above the valence-band top and 3.97 eV below the conduction-band bottom. (0/−1) lies 1.24 eV above the valence-band top and 3.28 eV below the conduction-band bottom.", "Counting from the valence-band top, the study from r²SCAN's energies, in the same gap, has (+1/0) at 0.97 eV; (0/−1) at 1.59 eV.", "At a charge of −1, it has 4 Zn at 2.02 Å and 2 Mg at 2.11 Å, where O had 2 Mg at 2.11 Å and 4 Zn at 2.11 Å. At a charge of 0, with one unpaired electron and 50% of the atoms' spin on one N, it has 4 Zn at 2.08 Å and 2 Mg at 2.14 Å, where O had 2 Mg at 2.11 Å and 4 Zn at 2.11 Å. At a charge of +1, with two unpaired electrons and 49% of the atoms' spin on one N, it has 4 Zn at 2.13 Å and 2 Mg at 2.17 Å, where O had 2 Mg at 2.11 Å and 4 Zn at 2.11 Å.", "HSE06 often makes so wide a gap too narrow, by a few tenths of an eV or, in the widest, by over 2 eV, so levels may lie further from one edge or both than is given, and one just inside the true gap may be missed.", "Another form of this crystal is 2 meV per atom lower, so this one may be unstable to a distortion that this supercell can't hold."]}, "run_times": {"this_property": ["Our DFT code, r²SCAN single point (8 atoms, 128 k-points): 5 s on 4 vCPUs (AMD EPYC).", "Our DFT code, HSE06 single point with band energies (8 atoms, 147 k-points, bands at 3 k-points): 23 s on 16 vCPUs (AMD EPYC).", "Our DFT code, r²SCAN single point with band energies (8 atoms, 288 k-points, bands at 4 k-points): 7 s on 4 vCPUs (AMD EPYC).", "Our DFT code, r²SCAN DFPT Γ-point phonons, permittivity and Born charges with their ground state (8 atoms, 128 k-points, further k-points of its own for the field's response): 21 s on 4 vCPUs (AMD EPYC).", "pydefect, finite-size charge corrections, 18 runs: 2 to 3 s each on 4 vCPUs, summing to 41 s.", "Its runs, timed or not, include those on the perfect crystal, and the semilocal search for the defect's structures."]}}